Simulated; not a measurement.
{"series": "Core levels after a step on hydroxylated hexagonal La₂O₃(0001), with 10.0 OH per nm²: a precursor of Zr binds at O–H and loses NMe₂ as HNMe₂", "what_changes": "the rest of the precursor", "about": "These values are gathered from the members' own records, and the series may have further members that aren't given here. A pair of members is compared in the methods that have both. The methods disagree on it if two put it in opposite orders, each by more than any stated margin, and it's otherwise too close to tell if one is within that margin. Signs are counted likewise. A percentage is null where the mean size is within the margin. Agreement between methods doesn't show that they're right.", "quantities": [{"quantity": "Zr 3d5/2 binding energy from the clean face's vacuum level, in eV", "methods_and_checks": ["Plane-wave PAW DFT in VASP 6.6.1, as the difference of total energies with and without a core hole, corrected on a surface for the hole's periodic images. Each functional takes the same structure, which r²SCAN+rVV10 in our DFT code relaxed, mostly from a learned potential's proposal. Each element's binding energies are tied to one measured line, so the functionals' agreement on their size shows little, and it's their changes between members that test them. The runs have a frozen core, and on our test molecules r²SCAN's 2p shifts of Al, Si, P and S were on average 6 to 7% larger than all-electron PySCF's, by up to 0.6 eV, and some metals' were off by as large a share or more. A small shift whose initial- and final-state parts nearly cancel can be off by a larger one. A member with unlike atoms of an element gives the sort that its note names. Unless the quantity names an element, that atom can be of another element from one member to the next, as the one that binds comes first. Outside metals each face has its own zero, its vacuum level, so a change of binding energy between faces includes that of their potentials, and spectra wouldn't show it as it stands. Members can differ in their site and coverage, and their own records have the known errors."], "members": [{"member": "Zr(NMe₂)₄", "note": "3d5/2 of Zr in C6H18N3Zr, bonded to 3 N, and to 3 O of the surface; its own record has a doubt; its sort is unchecked against measurements. Its energy was slow to settle, as La₂O₃'s is without a hole too.", "r²SCAN": 183.95, "HSE06": 183.94, "PBEsol": 183.6}, {"member": "ZrCp(NMe₂)₃", "note": "3d5/2 of Zr in C9H17N2Zr, bonded to 2 N and 5 C, and to 2 O of the surface; its own record has a doubt; its sort is unchecked against measurements. Its energy was slow to settle, as La₂O₃'s is without a hole too.", "r²SCAN": 184.49, "HSE06": 184.45, "PBEsol": 184.17}], "agreement": {"margin": 0.1, "all methods": {"on_each_member's_sign": {"agree": 2, "disagree": 0}, "on_each_pair's_order": {"agree": 1, "disagree": 0}}, "HSE06 against r²SCAN": {"on_each_member's_sign": {"agree": 2, "disagree": 0}, "on_each_pair's_order": {"agree": 1, "disagree": 0}, "mean_difference": -0.025, "mean_absolute_difference_as_percent_of_the_mean_size": 0.0, "mean_absolute_difference_in_changes_between_members_as_percent_of_their_mean_size": 5.6}, "PBEsol against r²SCAN": {"on_each_member's_sign": {"agree": 2, "disagree": 0}, "on_each_pair's_order": {"agree": 1, "disagree": 0}, "mean_difference": -0.335, "mean_absolute_difference_as_percent_of_the_mean_size": 0.2, "mean_absolute_difference_in_changes_between_members_as_percent_of_their_mean_size": 5.6}}}, {"quantity": "N 1s binding energy from the clean face's vacuum level, in eV", "methods_and_checks": ["Plane-wave PAW DFT in VASP 6.6.1, as the difference of total energies with and without a core hole, corrected on a surface for the hole's periodic images. Each functional takes the same structure, which r²SCAN+rVV10 in our DFT code relaxed, mostly from a learned potential's proposal. Each element's binding energies are tied to one measured line, so the functionals' agreement on their size shows little, and it's their changes between members that test them. The runs have a frozen core, and on our test molecules r²SCAN's 2p shifts of Al, Si, P and S were on average 6 to 7% larger than all-electron PySCF's, by up to 0.6 eV, and some metals' were off by as large a share or more. A small shift whose initial- and final-state parts nearly cancel can be off by a larger one. A member with unlike atoms of an element gives the sort that its note names. Unless the quantity names an element, that atom can be of another element from one member to the next, as the one that binds comes first. Outside metals each face has its own zero, its vacuum level, so a change of binding energy between faces includes that of their potentials, and spectra wouldn't show it as it stands. Members can differ in their site and coverage, and their own records have the known errors."], "members": [{"member": "Zr(NMe₂)₄", "note": "1s of N in C6H18N3Zr, bonded to 2 C and Zr; its own record has a doubt; its sort is unchecked against measurements. Its energy was slow to settle, as La₂O₃'s is without a hole too.", "r²SCAN": 400.93, "HSE06": 400.97, "PBEsol": 401.08}, {"member": "ZrCp(NMe₂)₃", "note": "1s of N in C9H17N2Zr, bonded to 2 C and Zr; its own record has a doubt; its sort is unchecked against measurements. Its energy was slow to settle, as La₂O₃'s is without a hole too.", "r²SCAN": 401.08, "HSE06": 401.11, "PBEsol": 401.25}], "agreement": {"margin": 0.1, "all methods": {"on_each_member's_sign": {"agree": 2, "disagree": 0}, "on_each_pair's_order": {"agree": 1, "disagree": 0}}, "HSE06 against r²SCAN": {"on_each_member's_sign": {"agree": 2, "disagree": 0}, "on_each_pair's_order": {"agree": 1, "disagree": 0}, "mean_difference": 0.035, "mean_absolute_difference_as_percent_of_the_mean_size": 0.0, "mean_absolute_difference_in_changes_between_members_as_percent_of_their_mean_size": 6.7}, "PBEsol against r²SCAN": {"on_each_member's_sign": {"agree": 2, "disagree": 0}, "on_each_pair's_order": {"agree": 1, "disagree": 0}, "mean_difference": 0.16, "mean_absolute_difference_as_percent_of_the_mean_size": 0.0, "mean_absolute_difference_in_changes_between_members_as_percent_of_their_mean_size": 13.3}}}, {"quantity": "C 1s binding energy from the clean face's vacuum level, in eV", "methods_and_checks": ["Plane-wave PAW DFT in VASP 6.6.1, as the difference of total energies with and without a core hole, corrected on a surface for the hole's periodic images. Each functional takes the same structure, which r²SCAN+rVV10 in our DFT code relaxed, mostly from a learned potential's proposal. Each element's binding energies are tied to one measured line, so the functionals' agreement on their size shows little, and it's their changes between members that test them. The runs have a frozen core, and on our test molecules r²SCAN's 2p shifts of Al, Si, P and S were on average 6 to 7% larger than all-electron PySCF's, by up to 0.6 eV, and some metals' were off by as large a share or more. A small shift whose initial- and final-state parts nearly cancel can be off by a larger one. A member with unlike atoms of an element gives the sort that its note names. Unless the quantity names an element, that atom can be of another element from one member to the next, as the one that binds comes first. Outside metals each face has its own zero, its vacuum level, so a change of binding energy between faces includes that of their potentials, and spectra wouldn't show it as it stands. Members can differ in their site and coverage, and their own records have the known errors."], "members": [{"member": "Zr(NMe₂)₄", "note": "1s of C in C6H18N3Zr, bonded to 3 H and N; its own record has a doubt; its sort is unchecked against measurements. Its energy was slow to settle, as La₂O₃'s is without a hole too.", "r²SCAN": 288.96, "HSE06": 288.98, "PBEsol": 288.9}, {"member": "ZrCp(NMe₂)₃", "note": "1s of C in C9H17N2Zr, bonded to 3 H and N; its own record has a doubt; its sort is unchecked against measurements. Its energy was slow to settle, as La₂O₃'s is without a hole too.", "r²SCAN": 289.11, "HSE06": 289.14, "PBEsol": 289.05}], "agreement": {"margin": 0.1, "all methods": {"on_each_member's_sign": {"agree": 2, "disagree": 0}, "on_each_pair's_order": {"agree": 1, "disagree": 0}}, "HSE06 against r²SCAN": {"on_each_member's_sign": {"agree": 2, "disagree": 0}, "on_each_pair's_order": {"agree": 1, "disagree": 0}, "mean_difference": 0.025, "mean_absolute_difference_as_percent_of_the_mean_size": 0.0, "mean_absolute_difference_in_changes_between_members_as_percent_of_their_mean_size": 6.7}, "PBEsol against r²SCAN": {"on_each_member's_sign": {"agree": 2, "disagree": 0}, "on_each_pair's_order": {"agree": 1, "disagree": 0}, "mean_difference": -0.06, "mean_absolute_difference_as_percent_of_the_mean_size": 0.0, "mean_absolute_difference_in_changes_between_members_as_percent_of_their_mean_size": 0.0}}}, {"quantity": "shift from the substrate's own line, of a surface atom that the species has changed, in eV", "methods_and_checks": ["Plane-wave PAW DFT in VASP 6.6.1, as the difference of total energies with and without a core hole, corrected on a surface for the hole's periodic images. Each functional takes the same structure, which r²SCAN+rVV10 in our DFT code relaxed, mostly from a learned potential's proposal. Each element's binding energies are tied to one measured line, so the functionals' agreement on their size shows little, and it's their changes between members that test them. The runs have a frozen core, and on our test molecules r²SCAN's 2p shifts of Al, Si, P and S were on average 6 to 7% larger than all-electron PySCF's, by up to 0.6 eV, and some metals' were off by as large a share or more. A small shift whose initial- and final-state parts nearly cancel can be off by a larger one. A member with unlike atoms of an element gives the sort that its note names. Unless the quantity names an element, that atom can be of another element from one member to the next, as the one that binds comes first. Outside metals each face has its own zero, its vacuum level, so a change of binding energy between faces includes that of their potentials, and spectra wouldn't show it as it stands. Members can differ in their site and coverage, and their own records have the known errors."], "members": [{"member": "Zr(NMe₂)₄", "note": "1s of surface O bonded to 2 La, and to Zr of the species; its own record has a doubt; its sort is unchecked against measurements. Its energy was slow to settle, as La₂O₃'s is without a hole too.", "r²SCAN": 0.25, "HSE06": 0.27, "PBEsol": 0.18}, {"member": "ZrCp(NMe₂)₃", "note": "1s of surface O bonded to 2 La, and to Zr of the species; its own record has a doubt; its sort is unchecked against measurements. Its energy was slow to settle, as La₂O₃'s is without a hole too.", "r²SCAN": 0.62, "HSE06": 0.62, "PBEsol": 0.54}], "agreement": {"margin": 0.1, "all methods": {"on_each_member's_sign": {"agree": 2, "disagree": 0}, "on_each_pair's_order": {"agree": 1, "disagree": 0}}, "HSE06 against r²SCAN": {"on_each_member's_sign": {"agree": 2, "disagree": 0}, "on_each_pair's_order": {"agree": 1, "disagree": 0}, "mean_difference": 0.01, "mean_absolute_difference_as_percent_of_the_mean_size": 2.3, "mean_absolute_difference_in_changes_between_members_as_percent_of_their_mean_size": 5.4}, "PBEsol against r²SCAN": {"on_each_member's_sign": {"agree": 2, "disagree": 0}, "on_each_pair's_order": {"agree": 1, "disagree": 0}, "mean_difference": -0.075, "mean_absolute_difference_as_percent_of_the_mean_size": 17.2, "mean_absolute_difference_in_changes_between_members_as_percent_of_their_mean_size": 2.7}}}]}